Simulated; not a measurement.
{"formula": "LaMgCu2Zn", "space_group": "I-4m2", "property": "Bader charges", "method": {"name": "r²SCAN, with Bader's analysis of the density", "program": "our DFT code", "known_error": "In our tests on over 100 crystals, our DFT code's and VASP's mean charges of an element differed by 0.01 e in the median, and by about 0.3 e at most, in perchlorates, where our DFT code's match a calculation with all the electrons."}, "notes": ["A Bader charge is not an oxidation state: in a salt it's usually smaller, and in an alloy it also counts how the atoms share the space.", "Our own script averages the atoms' charges, and gives any maximum of the density on a bond between two like atoms of a non-metal or metalloid to those atoms.", "Electrons between the atoms, as in an electride, count as an atom's unless the density has a maximum there."], "values": {"mean_charges_e": {"La": 1.42, "Mg": 1.45, "Cu": -1.14, "Zn": -0.59}, "mean_basin_volumes_Å3": {"La": 23.1, "Mg": 7.0, "Cu": 22.4, "Zn": 21.8}}, "structure": {"cell": {"a": 4.035, "c": 11.879}, "sites": [["La", "2a", 0, 0, 0], ["Mg", "2c", 0, 0.5, 0.25], ["Cu", "4e", 0, 0, 0.394], ["Zn", "2d", 0, 0.5, 0.75]], "relaxed_in": "r²SCAN", "starting_structure": "a calculated one from the Alexandria database"}, "ground_state": {"method": "r²SCAN", "program": "our DFT code", "energy_above_hull_meV_per_atom": 50, "magnetic_order": "none"}, "run_times": {"this_property": ["Our DFT code, r²SCAN single point with Bader charges (5 atoms, 864 k-points): 24 s on 4 vCPUs (AMD EPYC)."]}}